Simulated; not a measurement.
{"formula": "LiUBr2Cl4", "space_group": "C2", "property": "magnetic ground state among collinear orders", "method": {"name": "r²SCAN+rVV10", "program": "dft", "known_error": "On compounds of Ce, Yb and the actinides in our tests, it told rightly whether a magnet has a net moment or is an antiferromagnet in 29 of 41, and gave moments to 30 of 43 that have no magnetic order. Its competing phases and elements may have used any of our builds. Put on one zero, their energies agreed within 0.13 meV per atom in nine of ten, but about one magnetic run in fifty ended in another state."}, "notes": ["The moments are spins alone, and a site's is that within a sphere whose radius is about 0.4 of its atom's shortest bond.", "A label such as Cl1 counts that element's sites, in the structure's order.", "The values with spin–orbit coupling rest on a further run, with no atom moved and the spins started along c. All the others leave it out. A small change in an actinide's spin doesn't show that the coupling matters little.", "A partly filled 5f shell has several states in r²SCAN, and a calculation can end in one that is up to 0.1 eV per atom above the lowest, with another gap and another ranking of the magnetic orders.", "The moments on uranium are the spins alone, without the orbital moment, which opposes the spin and is usually as large or larger. The real moments on uranium, and their order, may be quite different, or they may vanish.", "r²SCAN puts the filled 5f levels of uranium too high and the empty ones too low, so the real gap may be much wider than r²SCAN's, as it was by 1.5 to 2 eV in our tests of three dioxides.", "With spin–orbit coupling a gap in r²SCAN+rVV10 is usually too narrow, so it needn't be nearer the real one than the gap without."], "caution": "Some of these results are doubtful; see the notes after them.", "structure": {"cell": {"a": 6.539, "b": 11.123, "c": 6.533, "beta": 111.3}, "sites": [["Li", "2a", 0, 0, 0], ["U", "2b", 0, 0.1687, 0.5], ["Br", "4c", 0.2499, 0.9951, 0.7589], ["Cl", "4c", 0.2475, 0.3246, 0.7474], ["Cl", "4c", 0.2321, 0.1579, 0.2627]], "relaxed_in": "r²SCAN+rVV10", "starting_structure": "a calculated one, made by putting other elements into a structure from the Materials Project or the Crystallography Open Database and relaxing it with the learned potential PET-OMat"}, "values": {"magnetic_order": "antiferromagnetic", "kind_of_order_is_decided_in_this_method": true, "net_moment_μB_per_formula_unit": 0.0, "site_moments_μB": {"U": [1.11, -1.11], "Br": [0.04, -0.04], "Cl1": [0.03, -0.03], "Cl2": [0.04, -0.04]}, "with_spin_orbit": {"sizes_of_spin_moments_μB": {"U": 1.02}}, "without_it_on_the_same_k_points": {"sizes_of_spin_moments_μB": {"U": 1.11}}, "list_of_orders": [{"order": "the ground state's order (spins opposed in none of the U–U pairs at 6.45 Å and half at 6.54 Å)", "energy_meV_per_magnetic_atom": -0.6}, {"order": "spins opposed in half of the U–U pairs at 6.45 Å and half at 6.54 Å", "energy_meV_per_magnetic_atom": -0.4}, {"order": "spins opposed in all of the U–U pairs at 6.45 Å and half at 6.54 Å", "energy_meV_per_magnetic_atom": -0.3}, {"order": "spins opposed in all of the U–U pairs at 6.45 Å and none at 6.54 Å", "energy_meV_per_magnetic_atom": 0.0}, {"order": "parallel spins", "energy_meV_per_magnetic_atom": 0}]}, "ground_state": {"method": "r²SCAN+rVV10", "program": "dft", "energy_above_hull_meV_per_atom": 12}, "notes_on_the_results": {"notes": ["By their coarse meshes of k-points, the list's energies can be several meV off.", "The lowest orders that were compared lie within 1 meV per magnetic atom of each other, so in this method the crystal would order only below about 10 K, if at all, unless other pairs of spins couple more strongly.", "The crystal's relaxation moved far from the starting structure.", "The crystal's strongest bonds, judged by their lengths, formed chains before its relaxation, and now form a three-dimensional network.", "Spins are parallel out to 6.45 Å, and opposed in half of the U–U pairs at 6.54 Å and in all at 7.38 Å. The spins form alternating (001) layers, 6.1 Å apart. With its spins parallel, the net moment is 1.00 μB per formula unit, which counts the spin outside the spheres too.", "This is the lowest state found from 11 collinear starts. The list's distances and energies, per U, are from rougher runs with fewer k-points, on the structure relaxed from parallel spins. With the full k-points, and relaxed only where that promised a gain, this state lies 0.6 meV per U below parallel spins. Relaxing this order promised next to no gain, so its structure is the one to which the parallel start relaxed. The list leaves out further states, from 0.0 up."]}}